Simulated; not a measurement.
{"formula": "AgAu6Al2", "space_group": "C2/m", "property": "optical response and colour of a metal", "method": {"name": "r²SCAN", "program": "dft", "known_error": "In our tests on 21 metals, its reflectance near 633 nm missed the measured one by 4 percentage points in the median, but by 19 to 28 in copper, TiN and AuAl₂, and in an earlier test by 38 in VN."}, "notes": ["The spectrum is that of independent particles, without local fields or spin–orbit coupling. The free electrons' damping isn't calculated, but taken as 0.1 eV. The transitions between bands are smeared by 0.1 eV, and their lifetimes, which would smooth peaks and dips, are left out.", "A reflectance is a flat surface's at normal incidence, and the colour is that of its mirror reflection in daylight. They and ε are means over polarisations. The film is free-standing and has that mean ε, and the sunlight is AM1.5G. The sphere is far smaller than the wavelength, and a value for a range is a mean over photon energy.", "r²SCAN puts the filled d bands of Au too high, so any transitions from them begin too low, in a true metal by some tenths of an eV.", "The lowest plasmon is taken as the first energy at which ε₁ rises through zero with an ε₂ under 2, or under 5 if that zero is sharp."], "values": {"unscreened_plasma_energy_of_free_electrons_eV": 6.25, "least_unscreened_plasma_energy_over_polarisations_eV": 5.73, "polarisation_of_plasmon_and_onset": "in the direction in which the crystal conducts best", "lowest_plasmon_eV": null, "interband_onset_eV": null, "reflectance_percent": {"450 nm": 72, "550 nm": 78, "633 nm": 80, "650 nm": 80}, "permittivity_at_633_nm": {"ε1": -22, "ε2": 15}, "interband_ε2": {"0.5 eV": 90, "0.75 eV": 71, "1 eV": 55, "1.25 eV": 40, "1.5 eV": 27, "2 eV": 14, "3 eV": 5.7, "5 eV": 4.4}, "plasmonic_quality_−ε1/ε2_at_633_nm": 1.4, "colour_CIELAB": {"L*": 91, "a*": -1, "b*": 5, "C*": 5}, "sunlight_absorbed_by_an_opaque_piece_percent": 22, "daylight_through_a_10_nm_film_percent": 27, "width_of_hyperbolic_range_eV": 0.0, "absorption_of_a_small_sphere_in_water_um2_per_um3": {"400 to 700 nm": 18, "700 to 1350 nm": 2.3}, "mean_interband_ε2_from_800_to_2500_nm": 55}, "structure": {"cell": {"a": 12.222, "b": 4.158, "c": 8.074, "beta": 123.96}, "sites": [["Ag", "2a", 0, 0, 0], ["Au", "4i", 0.0705, 0, 0.4099], ["Au", "4i", 0.2643, 0, 0.3408], ["Au", "4i", 0.4143, 0, 0.1456], ["Al", "4i", 0.1963, 0, 0.8108]], "relaxed_in": "r²SCAN", "starting_structure": "a calculated one from the Alexandria database"}, "ground_state": {"method": "r²SCAN", "program": "dft", "energy_above_hull_meV_per_atom": 85, "magnetic_order": "none"}, "notes_on_the_results": {"notes": ["The free electrons' plasma energy is 6.25 eV (6.8 along b, 6.1 at 22° from a and 5.7 at 12° from c). The plasmon is given for light polarised in the direction in which the crystal conducts best. That polarisation's ε₁ first rises through zero at 7.98 eV, but with an ε₂ of 2.7 that is too damped to count as a plasmon. With such a loss a zero counts only if its width is under a fifth of its energy, and this one's width is more than that energy. That polarisation has no plasmon up to 21 eV.", "For light polarised in the direction in which the crystal conducts best, the ε₂ of the transitions between bands is already over 1 at 0.3 eV, the lowest energy that is looked at, so no onset is given.", "At 633 nm, depending on the polarisation, the reflectance runs from 76 to 82%, a contrast of 6 points.", "The absorption of a small sphere of it in water has no strong, clear peak between 0.5 and 5 eV, but rises to 103 μm² per μm³ by 5 eV. The sphere's plasmon needs ε₁ near −3.5 and a small ε₂.", "From 7.82 eV to 8 eV, the highest that is looked at, ε₁ is negative for one polarisation and positive for another. But to count as hyperbolic it has to be larger in size than ε₂ in both, and no such range is 0.05 eV wide. Within that stretch it comes nearest at 7.92 eV, where ε is −0.29 + 2.5i perpendicular to the ab plane and 0.04 + 2.5i along a."]}, "run_times": {"this_property": ["r²SCAN single point with independent-particle optics (9 atoms, 432 k-points, 216-point k-mesh for the optics, 121 bands, k·p interpolation between the k-points): 29 s on 16 vCPUs (Intel Xeon)."]}}